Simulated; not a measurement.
{"formula": "BaVS3", "space_group": "Cc", "property": "electric field gradients and quadrupole couplings", "method": {"name": "r²SCAN", "program": "dft", "known_error": "In our tests on 74 crystals, none a known magnet or with a U, 83 quadrupole couplings lay typically 10% from the measured ones, but small ones can be far off, and in four salts with nearly degenerate d orbitals Fe's Mössbauer splittings were mostly 1.6 to 3 times too large."}, "notes": ["The gradients are for atoms at rest. Vzz is the tensor's principal value of largest size. A coupling is the size of eQVzz/h, for the isotope's tabulated quadrupole moment Q (Stone, IAEA, INDC(NDS)-0833, 2021). A site's number counts its element's sites in the structure's order.", "The gradients are those of the magnetic state, whose order, uneven filling of the orbitals or slight distortion can give a site a gradient or an asymmetry that the structure's symmetry forbids. Where it makes a site's atoms differ, the largest is given. An NQR line leaves out the hyperfine field of that order, which would split it.", "The remaining notes are on the crystal's structure and ground state.", "r²SCAN can choose the wrong magnetic order, or give one to a crystal that really has none."], "caution": "Some of these results are doubtful; see the notes after them.", "structure": {"cell": {"a": 6.882, "b": 11.819, "c": 5.922, "beta": 99.84}, "sites": [["Ba", "4a", 0, 0.1703, 0], ["V", "4a", 0.0161, 0.457, 0.6855], ["S", "4a", 0.017, 0.2975, 0.5146], ["S", "4a", 0.2461, 0.4381, 0.0302], ["S", "4a", 0.2834, 0.0593, 0.4337]], "relaxed_in": "r²SCAN", "starting_structure": "a calculated one from the Materials Project"}, "values": {"sites": {"Ba": {"Vzz_1e21_V_per_m2": -3.27, "asymmetry": 0.66, "isotope": "137Ba", "quadrupole_coupling_size_MHz": 18.6, "highest_NQR_line_MHz": 9.98}, "V": {"Vzz_1e21_V_per_m2": 8.91, "asymmetry": 0.16, "Vzz_axis": "towards a neighbouring S", "isotope": "51V", "quadrupole_coupling_size_MHz": 11.2, "highest_NQR_line_MHz": 2.39}, "S1": {"Vzz_1e21_V_per_m2": 1.16, "asymmetry": 0.96, "isotope": "33S", "quadrupole_coupling_size_MHz": 1.95, "highest_NQR_line_MHz": 1.12}, "S2": {"Vzz_1e21_V_per_m2": -3.56, "asymmetry": 0.27, "isotope": "33S", "quadrupole_coupling_size_MHz": 5.98, "highest_NQR_line_MHz": 3.02}, "S3": {"Vzz_1e21_V_per_m2": -3.68, "asymmetry": 0.27, "isotope": "33S", "quadrupole_coupling_size_MHz": 6.18, "highest_NQR_line_MHz": 3.13}}}, "ground_state": {"method": "r²SCAN", "program": "dft", "energy_above_hull_meV_per_atom": 6, "magnetic_order": "ferromagnetic"}, "notes_on_the_results": {"notes": ["By Löwdin's projections, V's d orbitals hold 3.69 electrons, and dxy + dx²−y² − (dxz + dyz)/2 − dz² is +0.41, with z along the axis of Vzz. These counts move charge from anions to cations, so they compare only between sites with like neighbours, and to about 0.03 electron. A positive imbalance makes Vzz more positive, but uneven p orbitals, which aren't counted, often outweigh it.", "Where the asymmetry is near 1, Vzz's sign and axis say little.", "The remaining notes are on the crystal's structure and ground state.", "The crystal's relaxation began in space group C222_1 with 10 atoms in the primitive cell, and didn't keep that symmetry.", "Without a U, the gap in r²SCAN of a compound with moments on an open d shell can be several times too narrow."]}, "run_times": {"this_property": ["r²SCAN single point with electric field gradients (20 atoms, 256 k-points, spin-polarised): 2.6 min on 16 vCPUs (AMD EPYC).", "r²SCAN single point (20 atoms, 256 k-points, spin-polarised): 3.6 min on 16 vCPUs (AMD EPYC).", "Together these used 1.7 vCPU-hours."]}}